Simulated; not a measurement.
{"material": "amorphous C₅₄Si₃₈H₈ at 2.134 g/cm³", "family": "covalent amorphous films", "design": {"base": "C", "second": "H", "second_percent": 8, "third": "Si", "third_percent": 38, "fourth": null, "fourth_percent": 0, "packing": 82}, "nominal_atomic_percent": {"C": 54.0, "H": 8.0, "Si": 38.0}, "method": "One cell of this glass, which learned potentials quenched from the melt and DFT then relaxed. One cell's values scatter about the glass's. Springs hindered gas molecules from forming while it was hot, and where there is Si they also hinder any O from bonding to C or H. The density is an input. So fast a quench leaves far more dangling bonds than a real film has, and the composition may really crystallise or unmix. VASP then calculated the cells in r²SCAN+rVV10 at one k-point, without spin. A cell counts as relaxed if no force is over 0.15 eV/Å. A learned potential proposes how the ions follow a strain or a field, and directions in which it slides are pinned. That can leave one cell's modulus a fifth too high. The moduli are Voigt's averages, an upper bound. Neighbours are counted within 0.4 Å of the sum of their covalent radii but not across four-membered rings, and their means are over the atoms other than hydrogen. The mean bond length averages each kind of bond's median, and leaves out bonds to hydrogen. The formation energy is from the elements' crystals and molecules, whose runs had their own cutoff and k-meshes, with no correction. The electrons' responses are plain r²SCAN's. The spectrum is of independent electrons on a finer mesh, with the empty bands raised by HSE06's shift. The index is at 633 nm, from ε∞ in a finite field, with that spectrum's dispersion. A defect's absorption can pull a cell's index below √ε∞.", "check_against_measurements": {"summary": "Against measurements on deposited films, at their measured densities, this method's mean error, and its root-mean-square error in a change, were: Young's modulus 15% high and 31% (9 cases, and 4 with no value); index 31% high and 76% (10 cases, and 7 with no value); dielectric constant κ 4% low and 23% (13 cases, and 1 with no value). Over amorphous materials of all sorts, they were 1% high and 2% for 50 bond lengths, and 1% high and 13% for 53 coordination numbers. The index did no better than predicting no change. No formation energy or thermal conductivity was compared.", "properties": {"Young's modulus": {"bar": "missed, with an error in a change of 31%, against a bar of 22% and 143% for predicting no change", "least_change_taken_as_resolved": "37%"}, "dielectric constant κ": {"bar": "missed, with an error in a change of 23%, against a bar of 15% and 40% for predicting no change", "least_change_taken_as_resolved": "27%"}, "mean bond length": {"bar": "missed, with an error in a change of 2.7% among films, against a bar of 2% and 22% for predicting no change", "least_change_taken_as_resolved": "4%"}, "mean coordination number": {"bar": "missed, with an error in a change of 13% (15% among films), against a bar of 10% and 69% for predicting no change", "least_change_taken_as_resolved": "17%"}}, "failed": {"refractive index": "an error in a change of 76%, against a bar of 3.5% and 18% for predicting no change"}}, "atoms_in_the_cell": {"C": 56, "H": 8, "Si": 40}, "density_g_per_cm3": 2.134, "youngs_modulus_gpa": 177.838, "mean_coordination": 3.729, "mean_bond_length_angstrom": 1.861, "formation_energy_ev_per_atom": 0.331, "pressure_gpa": -4.489, "bulk_modulus_gpa": 95.803, "shear_modulus_gpa": 74.683, "failures": [], "structure_from_the_learned_potential": {"cubic_cell_side_angstrom": 11.197, "positions_angstrom": {"C": [[3.386, 9.929, 0.494], [4.376, 10.85, 3.677], [6.731, 9.782, 9.654], [4.185, 8.19, 7.872], [10.946, 7.215, 3.623], [4.664, 9.692, 0.886], [0.432, 10.228, 5.188], [2.325, 4.202, 1.498], [4.988, 1.964, 4.939], [6.848, 8.066, 7.33], [11.068, 7.484, 8.167], [9.673, 10.331, 2.967], [5.414, 8.394, 1.062], [0.119, 7.651, 6.748], [5.286, 4.234, 6.96], [8.951, 5.406, 5.938], [2.371, 6.156, 10.117], [8.25, 7.763, 2.081], [2.332, 7.263, 1.565], [9.06, 8.416, 5.176], [8.259, 5.357, 7.122], [0.58, 8.589, 10.711], [2.023, 1.964, 3.488], [7.056, 6.477, 10.117], [7.289, 10.819, 5.473], [7.35, 3.808, 0.881], [5.363, 7.058, 4.998], [6.866, 1.899, 9.517], [9.724, 7.757, 8.809], [4.873, 2.467, 2.212], [7.038, 10.282, 2.506], [9.958, 6.018, 0.145], [10.97, 5.696, 0.964], [0.791, 1.376, 3.472], [4.771, 3.999, 10.716], [0.312, 4.269, 3.763], [7.115, 2.197, 8.221], [4.75, 5.677, 2.196], [8.84, 5.45, 3.008], [8.557, 8.518, 0.667], [5.376, 5.318, 7.872], [8.455, 0.624, 0.42], [1.705, 9.842, 5.421], [3.856, 6.652, 10.403], [7.911, 1.79, 3.33], [2.788, 7.73, 4.478], [1.486, 9.628, 2.611], [8.009, 6.229, 2.093], [5.731, 1.58, 1.228], [2.74, 8.397, 7.951], [3.329, 4.644, 4.595], [7.96, 10.438, 8.71], [8.941, 2.691, 3.933], [5.344, 10.966, 7.225], [6.477, 4.276, 4.126], [6.212, 7.952, 4.437]], "H": [[4.611, 0.333, 7.813], [3.141, 10.996, 0.448], [2.564, 9.463, 8.166], [2.358, 5.297, 9.438], [2.724, 4.808, 5.497], [3.939, 3.604, 10.117], [1.815, 3.35, 1.03], [3.971, 7.665, 10.002]], "Si": [[10.119, 6.882, 5.409], [0.235, 10.764, 3.385], [4.156, 7.004, 1.054], [1.397, 7.642, 9.317], [8.613, 10.316, 1.392], [10.083, 7.873, 10.722], [4.156, 4.069, 1.362], [10.702, 2.715, 3.757], [1.466, 7.792, 3.161], [6.577, 8.512, 2.632], [10.629, 5.524, 2.848], [10.344, 9.319, 6.192], [7.994, 6.886, 8.346], [6.97, 3.99, 7.522], [5.642, 9.317, 8.157], [2.021, 3.877, 3.384], [7.164, 0.351, 7.289], [9.495, 9.569, 8.337], [6.503, 5.08, 2.417], [5.502, 11.01, 1.895], [3.819, 1.455, 3.528], [9.518, 8.451, 3.363], [2.907, 9.682, 3.932], [8.321, 4.394, 4.416], [8.065, 11.15, 3.776], [5.319, 7.041, 6.971], [1.936, 8.18, 6.228], [1.651, 5.796, 0.669], [7.498, 0.281, 10.164], [8.124, 5.462, 0.295], [4.914, 3.824, 5.257], [6.913, 8.303, 10.879], [6.125, 2.821, 10.981], [7.356, 8.828, 5.681], [3.997, 6.275, 3.988], [5.396, 0.167, 5.35], [5.292, 5.592, 9.77], [1.806, 8.946, 0.85], [6.185, 2.541, 3.607], [7.73, 1.958, 1.443]]}}, "structure_relaxed_by_dft": {"cubic_cell_side_angstrom": 11.197, "positions_angstrom": {"C": [[3.402, 9.938, 0.463], [4.408, 10.877, 3.671], [6.733, 9.744, 9.643], [4.199, 8.133, 7.846], [10.964, 7.25, 3.634], [4.685, 9.711, 0.873], [0.449, 10.246, 5.175], [2.278, 4.208, 1.54], [4.967, 1.992, 4.998], [6.872, 8.049, 7.29], [11.077, 7.498, 8.131], [9.688, 10.355, 2.94], [5.43, 8.391, 1.042], [0.142, 7.634, 6.726], [5.36, 4.391, 6.931], [8.982, 5.398, 5.935], [2.337, 6.115, 10.134], [8.285, 7.773, 2.054], [2.331, 7.275, 1.574], [9.072, 8.446, 5.149], [8.305, 5.331, 7.139], [0.593, 8.614, 10.666], [2.029, 1.996, 3.514], [7.04, 6.456, 10.127], [7.303, 10.828, 5.469], [7.327, 3.819, 0.892], [5.379, 7.067, 4.887], [6.846, 1.876, 9.47], [9.712, 7.73, 8.783], [4.871, 2.469, 2.24], [7.059, 10.288, 2.485], [9.941, 6.021, 0.143], [10.938, 5.719, 1.004], [0.78, 1.417, 3.443], [4.726, 3.983, 10.787], [0.29, 4.311, 3.826], [7.161, 2.128, 8.161], [4.722, 5.677, 2.199], [8.809, 5.468, 3.036], [8.584, 8.524, 0.633], [5.525, 4.833, 8.184], [8.446, 0.653, 0.376], [1.734, 9.864, 5.422], [3.814, 6.637, 10.422], [7.907, 1.794, 3.331], [2.807, 7.754, 4.48], [1.505, 9.648, 2.593], [8.001, 6.247, 2.108], [5.733, 1.576, 1.236], [2.719, 8.35, 7.968], [3.322, 4.667, 4.604], [7.933, 10.398, 8.708], [8.935, 2.693, 3.952], [5.352, 10.936, 7.219], [6.452, 4.295, 4.134], [6.246, 7.988, 4.381]], "H": [[4.618, 0.304, 7.81], [3.141, 11.009, 0.449], [2.551, 9.434, 8.13], [2.328, 5.234, 9.478], [2.726, 4.845, 5.515], [3.898, 3.603, 10.169], [1.766, 3.343, 1.087], [3.948, 7.642, 10.002]], "Si": [[10.102, 6.902, 5.392], [0.256, 10.802, 3.366], [4.147, 7.016, 1.06], [1.447, 7.63, 9.306], [8.613, 10.338, 1.358], [10.097, 7.85, 10.71], [4.118, 4.056, 1.405], [10.689, 2.735, 3.767], [1.478, 7.82, 3.166], [6.615, 8.519, 2.593], [10.618, 5.572, 2.903], [10.367, 9.326, 6.149], [7.986, 6.853, 8.336], [7.054, 3.935, 7.564], [5.634, 9.276, 8.145], [2.002, 3.909, 3.429], [7.169, 0.336, 7.292], [9.44, 9.53, 8.298], [6.484, 5.099, 2.419], [5.496, 11.015, 1.91], [3.811, 1.473, 3.558], [9.534, 8.487, 3.338], [2.931, 9.713, 3.916], [8.309, 4.385, 4.429], [8.075, 11.153, 3.764], [5.286, 7.253, 6.767], [1.972, 8.189, 6.226], [1.629, 5.798, 0.703], [7.422, 0.243, 10.177], [8.102, 5.456, 0.302], [4.915, 3.869, 5.253], [6.922, 8.281, 10.877], [6.099, 2.809, 10.971], [7.372, 8.86, 5.648], [3.987, 6.286, 3.948], [5.404, 0.173, 5.353], [5.261, 5.576, 9.863], [1.829, 8.962, 0.828], [6.175, 2.544, 3.629], [7.686, 1.945, 1.442]]}}, "run_times": ["melt and quenches on learned NEPs in LAMMPS, and an anneal on PET-MAD-S 1.6, 6 runs (104 to 109 atoms): 4,660 to 5,238 s each on 4 vCPUs (AMD EPYC).", "r²SCAN+rVV10 relaxation in VASP, 6 runs (104 to 109 atoms): 551 to 1,712 s each on 16 vCPUs (AMD EPYC, Intel Xeon).", "r²SCAN response to a field in VASP, with no result, 2 runs: 116 to 117 s each on 16 vCPUs (AMD EPYC).", "r²SCAN+rVV10 elastic constants in VASP, 6 runs (104 to 109 atoms): 1,016 to 1,944 s each on 16 vCPUs (AMD EPYC).", "HSE06 levels in VASP, 4 runs (105 to 109 atoms): 116 to 176 s each on 16 vCPUs (AMD EPYC).", "r²SCAN optical spectrum in VASP, 4 runs (105 to 109 atoms): 286 to 774 s each on 16 vCPUs (AMD EPYC, Intel Xeon).", "r²SCAN response to a field in VASP, 2 runs (105 to 109 atoms): 2,015 to 3,706 s each on 16 vCPUs (AMD EPYC).", "r²SCAN response to a field in VASP (again, by damped steps, as the Born charges had missed their sum rule), with no result: 8,854 s on 16 vCPUs (AMD EPYC).", "r²SCAN+rVV10 force constants in VASP, 2 runs (105 to 109 atoms): 635 to 1,051 s each on 16 vCPUs (AMD EPYC).", "r²SCAN response to a field in VASP (again, by damped steps, as the Born charges had missed their sum rule) (109 atoms): 3,862 s on 16 vCPUs (AMD EPYC)."]}